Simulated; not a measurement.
{"material": "amorphous SiO₂/largely crystalline HfO₂ with an oxide layer of 50% Tb and 50% Zr", "family": "dipole layers between amorphous silica and largely crystalline hafnia", "design": {"dopant": "Zr", "codopant": "Tb", "share": 50}, "added_cations_1e14_per_cm2": {"Tb": 3.63, "Zr": 3.63}, "method": "Learned potentials made this structure. NEP89 quenched the two films, and PET-MAD relaxed them, and then, with every mass set to 25 u, melted the middle of the stack at 5000 K, held it at 3200 K for 4.5 ps, cooled it to 1400 K in 9 ps and then to 100 K, and relaxed it. r²SCAN in our DFT code at 500 eV (PAW, Γ point, dipole correction) then relaxed it for up to 12 steps, towards 0.12 eV/Å. Atoms tagged 0 stayed where the potentials put them, and those tagged 2 moved as one body. The undoped stacks' and crystalline oxides' values were calculated beforehand in our DFT code, with the same PAW files. A threshold shift is the vacuum step of a blank, which is the same stack with a layer of HfO₂, less this stack's. The learned potential is poor for open 4f shells, so it melted Y in place of Tb, and only the DFT relaxation tells the two apart. There Tb is trivalent, with its 4f electrons held in the core, so their levels are left out of the gap.", "check_against_measurements": "This method missed its check: for six elements, differences between mean shifts were 0.32 V off, where 0.25 was allowed and predicting no change gives 0.44. That supports a large change's direction, and not its size. The other quantities are unchecked. No measured shift was compared for Tb. No measured shift was compared for Zr.", "limits": "There is no silicon channel, gate metal or fixed charge, and the layer was put at the interface by hand. The potentials have no explicit long-range electrostatics. PET-MAD's energies favour large dipoles more than r²SCAN's do, so it probably exaggerates differences between layers. The slab's free faces can set its gap. The melt's height is fixed by an assumed volume for each oxide, which the added thickness mostly repeats.", "note": "This is one small glass. Its step scatters from glass to glass by 0.6 to 1.2 V, depending on the layer, so only the mean of many is a prediction. A state's shares are as our DFT code divides it among the atoms, and another division would give other shares.", "caution": "Some of these results are doubtful; see the notes after them.", "zero_of_the_shifts": "The blank only adds HfO₂ to HfO₂, which should shift nothing, yet its vacuum step lies 0.26 ± 0.05 V from that of the stack with no layer, for an unknown cause. So the zero of these shifts is unsure by about that much, and those from the blank were mostly more negative than the measured ones.", "threshold_shift_of_all_cells_V": {"mean": -0.348, "standard_error": 0.06, "cells": 125, "mean_from_the_stack_with_no_layer": -0.085}, "r2SCAN": {"vacuum_step_hafnia_less_silica_eV": -1.788, "slab_gap_eV": 3.567, "highest_filled_state_shares": {"O": 0.96, "Si": 0.02, "Hf": 0.0, "Tb": 0.02, "Zr": 0.0}, "lowest_empty_state_shares": {"O": 0.39, "Si": 0.0, "Hf": 0.61, "Tb": 0.0, "Zr": 0.0}, "threshold_shift_V": 0.823, "largest_force_left_eV_per_angstrom": 0.152, "dopants": {"Tb": {"effective_coordination_number": 5.01, "oxygen_bond_angstrom": 2.266, "share_of_its_oxygens_on_Si": 0.5, "share_of_its_oxygens_on_Hf": 0.4}, "Zr": {"effective_coordination_number": 4.81, "oxygen_bond_angstrom": 2.062, "share_of_its_oxygens_on_Si": 0.35, "share_of_its_oxygens_on_Hf": 0.47}}, "Si_O_Si_bridges": 42, "oxygens_on_one_Si": 12, "O_O_bonds": 0}, "HSE06_on_that_structure": {"vacuum_step_hafnia_less_silica_eV": -1.92, "slab_gap_eV": 4.598}, "structure_from_the_learned_potentials": {"cell_angstrom": [10.5, 10.5, 29.0], "elements": "O Si Si Si O O O Si O O O O O O O Si O O Si Si O O Si O O Si O O Si O Si O Si O Si O O O Si O O O O O Si Si O O O Si O O O O Si O O Si O O O O O Si O Si O Si Si Si O O O O Hf O O O Hf Hf O Hf O Hf Hf O O Hf O O O O Hf O O O O Hf Hf O O O Hf O O Hf O O O O Hf O Hf Hf O O Hf Hf Hf O O O O O O O O O Hf O O Hf Hf Hf Hf O O O O Hf O O O O O Tb Tb O Tb Zr O O Zr Zr O O O Zr O O O O O Tb O O", "tags": "0001010110010101001110110111000101111000000100001001010101111010110001011212121111122222121211121222222211212221121212112122121111212212112221111111111111111111111111", "positions_angstrom": [[7.743, 0.365, 5.453], [9.655, 6.299, 8.072], [7.18, 1.645, 6.328], [8.681, 6.086, 10.933], [1.966, 5.513, 5.655], [2.872, 4.067, 9.579], [10.245, 7.582, 7.287], [2.396, 9.488, 10.318], [1.242, 0.118, 10.78], [6.762, 8.245, 5.259], [7.498, 1.3, 7.906], [9.328, 1.011, 10.149], [8.402, 5.485, 7.421], [5.52, 7.494, 12.043], [0.429, 5.288, 7.993], [3.723, 10.041, 14.563], [3.124, 0.401, 6.68], [3.268, 7.054, 7.417], [8.819, 8.499, 12.962], [3.273, 4.098, 11.152], [7.082, 5.761, 10.903], [9.973, 4.476, 5.702], [5.502, 6.245, 11.002], [1.998, 8.218, 11.276], [5.882, 6.712, 7.246], [0.366, 4.096, 14.428], [8.886, 9.768, 11.997], [7.247, 9.954, 9.966], [1.796, 0.036, 7.549], [5.55, 1.588, 6.129], [4.544, 6.226, 8.004], [10.04, 8.565, 14.027], [3.195, 3.532, 8.096], [9.18, 6.728, 9.542], [0.427, 3.906, 11.544], [9.615, 4.78, 11.201], [0.644, 5.672, 14.359], [1.057, 1.199, 8.444], [6.973, 10.341, 8.455], [4.412, 6.795, 5.119], [4.245, 4.676, 7.622], [9.366, 8.758, 5.267], [4.045, 2.17, 8.205], [4.469, 5.138, 11.572], [7.913, 9.271, 5.848], [8.308, 4.665, 6.024], [7.144, 5.593, 5.22], [2.264, 9.379, 8.595], [3.705, 2.674, 11.675], [2.872, 6.86, 5.84], [5.365, 10.351, 8.097], [4.883, 6.59, 9.548], [7.734, 9.245, 7.496], [3.838, 10.093, 10.695], [6.051, 6.814, 5.634], [0.658, 2.727, 10.509], [7.751, 3.126, 5.998], [8.13, 0.338, 11.037], [7.392, 8.41, 13.708], [3.08, 0.764, 13.635], [9.463, 3.946, 15.268], [1.903, 3.441, 7.084], [9.075, 7.114, 12.128], [0.908, 4.65, 6.561], [1.833, 4.726, 11.767], [5.823, 8.025, 13.553], [0.64, 10.018, 6.578], [0.274, 8.526, 6.087], [4.538, 0.976, 7.247], [0.426, 1.226, 9.949], [1.712, 7.989, 5.449], [4.26, 0.392, 15.852], [8.839, 5.296, 18.358], [2.23, 5.787, 22.059], [10.133, 2.14, 19.81], [10.203, 2.291, 21.853], [3.438, 3.919, 20.169], [2.231, 9.287, 22.062], [4.676, 2.199, 19.757], [4.747, 5.775, 19.707], [6.154, 9.337, 18.312], [10.231, 5.94, 19.75], [1.068, 5.702, 18.166], [3.697, 9.286, 23.46], [6.361, 0.543, 22.358], [7.476, 2.294, 22.06], [4.948, 5.792, 21.876], [6.361, 7.541, 22.358], [0.623, 4.052, 20.181], [4.992, 0.54, 23.832], [5.44, 6.929, 14.665], [7.807, 4.043, 23.876], [10.019, 9.268, 19.768], [6.104, 4.07, 20.048], [8.426, 2.592, 18.895], [7.474, 9.292, 22.063], [1.39, 0.457, 16.252], [3.696, 2.285, 23.46], [8.953, 2.291, 23.44], [10.246, 7.541, 23.807], [7.805, 0.544, 23.875], [10.202, 5.79, 21.853], [3.695, 5.786, 23.458], [4.948, 9.291, 21.877], [0.878, 7.576, 20.145], [2.092, 7.7, 17.829], [2.548, 7.535, 23.876], [8.853, 7.493, 19.798], [2.549, 4.036, 23.876], [4.992, 7.537, 23.833], [1.117, 0.536, 22.341], [9.802, 0.97, 14.579], [2.214, 3.935, 18.593], [1.116, 4.036, 22.338], [3.58, 0.513, 19.873], [2.548, 0.536, 23.881], [7.236, 4.051, 18.278], [8.953, 5.79, 23.44], [2.138, 0.55, 18.284], [8.267, 7.466, 16.567], [10.247, 4.038, 23.809], [8.897, 0.48, 20.078], [10.244, 0.541, 23.808], [4.992, 4.04, 23.834], [3.546, 7.385, 19.525], [4.949, 2.293, 21.877], [0.754, 9.459, 18.211], [3.398, 2.295, 17.997], [4.625, 9.186, 19.648], [0.592, 7.727, 16.461], [2.231, 2.285, 22.062], [7.454, 0.572, 18.628], [1.116, 7.537, 22.338], [8.952, 9.29, 23.44], [7.42, 7.695, 18.347], [7.475, 5.791, 22.061], [6.128, 5.986, 17.957], [6.112, 0.629, 20.24], [7.806, 7.541, 23.875], [6.361, 4.042, 22.359], [10.202, 9.291, 21.853], [8.668, 9.412, 18.194], [0.936, 0.53, 20.172], [0.882, 2.323, 18.269], [6.047, 7.472, 20.17], [1.45, 7.6, 13.274], [4.84, 0.916, 11.977], [0.16, 3.24, 13.034], [9.872, 9.558, 16.207], [1.285, 1.343, 14.547], [3.25, 6.984, 16.426], [5.03, 9.481, 13.689], [8.204, 2.173, 15.212], [4.747, 5.794, 16.21], [2.602, 8.895, 14.531], [7.06, 1.245, 11.78], [8.173, 0.908, 16.704], [5.137, 2.244, 16.126], [3.804, 5.055, 18.017], [4.367, 3.961, 15.571], [3.296, 9.367, 18.037], [6.367, 1.814, 14.601], [7.024, 3.605, 16.38], [9.816, 6.049, 16.314], [1.492, 3.204, 15.193], [5.958, 2.101, 18.117]]}, "structure_after_r2SCAN": {"cell_angstrom": [10.5, 10.5, 29.0], "elements": "O Si Si Si O O O Si O O O O O O O Si O O Si Si O O Si O O Si O O Si O Si O Si O Si O O O Si O O O O O Si Si O O O Si O O O O Si O O Si O O O O O Si O Si O Si Si Si O O O O Hf O O O Hf Hf O Hf O Hf Hf O O Hf O O O O Hf O O O O Hf Hf O O O Hf O O Hf O O O O Hf O Hf Hf O O Hf Hf Hf O O O O O O O O O Hf O O Hf Hf Hf Hf O O O O Hf O O O O O Tb Tb O Tb Zr O O Zr Zr O O O Zr O O O O O Tb O O", "tags": "0001010110010101001110110111000101111000000100001001010101111010110001011212121111122222121211121222222211212221121212112122121111212212112221111111111111111111111111", "positions_angstrom": [[7.743, 0.365, 5.453], [9.655, 6.299, 8.072], [7.18, 1.645, 6.328], [8.566, 5.844, 10.816], [1.966, 5.513, 5.655], [2.91, 4.074, 9.582], [10.245, 7.582, 7.287], [2.361, 9.402, 10.314], [1.274, 0.123, 10.823], [6.762, 8.245, 5.259], [7.498, 1.3, 7.906], [9.391, 1.004, 10.213], [8.402, 5.485, 7.421], [5.749, 7.365, 11.916], [0.429, 5.288, 7.993], [3.58, 9.741, 14.343], [3.124, 0.401, 6.68], [3.268, 7.054, 7.417], [8.745, 8.246, 12.749], [3.27, 4.04, 11.152], [7.0, 5.432, 10.674], [9.973, 4.476, 5.702], [5.514, 6.108, 10.936], [1.864, 8.092, 11.144], [5.882, 6.712, 7.246], [0.074, 3.622, 14.162], [8.872, 9.366, 11.618], [7.092, 10.275, 10.048], [1.796, 0.036, 7.549], [5.55, 1.588, 6.129], [4.544, 6.226, 8.004], [10.062, 8.28, 13.673], [3.195, 3.532, 8.096], [9.157, 6.666, 9.555], [0.438, 3.811, 11.396], [9.574, 4.602, 11.089], [0.311, 5.198, 14.059], [1.057, 1.199, 8.444], [6.973, 10.341, 8.455], [4.412, 6.795, 5.119], [4.245, 4.676, 7.622], [9.366, 8.758, 5.267], [4.045, 2.17, 8.205], [4.435, 5.099, 11.604], [7.913, 9.271, 5.848], [8.308, 4.665, 6.024], [7.144, 5.593, 5.22], [2.264, 9.379, 8.595], [3.694, 2.603, 11.646], [2.872, 6.86, 5.84], [5.365, 10.351, 8.097], [4.837, 6.554, 9.549], [7.734, 9.245, 7.496], [3.811, 9.938, 10.735], [6.051, 6.814, 5.634], [0.754, 2.764, 10.262], [7.751, 3.126, 5.998], [8.259, 0.266, 11.104], [7.395, 8.433, 13.651], [3.015, 0.526, 13.445], [9.055, 3.4, 14.715], [1.903, 3.441, 7.084], [8.731, 6.761, 12.123], [0.908, 4.65, 6.561], [1.802, 4.673, 11.744], [5.842, 7.895, 13.454], [0.64, 10.018, 6.578], [0.274, 8.526, 6.087], [4.538, 0.976, 7.247], [0.479, 1.211, 9.939], [1.712, 7.989, 5.449], [3.955, -0.016, 15.737], [8.49, 4.761, 17.871], [1.895, 5.278, 21.489], [9.825, 1.616, 19.236], [9.868, 1.782, 21.283], [3.1, 3.432, 19.604], [1.896, 8.778, 21.492], [4.362, 1.724, 19.206], [4.404, 5.256, 19.156], [5.793, 8.844, 17.758], [9.893, 5.437, 19.196], [0.709, 5.182, 17.615], [3.362, 8.777, 22.89], [6.026, 0.034, 21.788], [7.141, 1.785, 21.49], [4.614, 5.283, 21.306], [6.026, 7.032, 21.788], [0.294, 3.538, 19.616], [4.657, 0.031, 23.262], [5.335, 6.76, 14.46], [7.472, 3.534, 23.306], [9.697, 8.798, 19.181], [5.792, 3.547, 19.509], [8.145, 2.064, 18.239], [7.139, 8.783, 21.493], [1.132, 0.0, 15.653], [3.362, 1.776, 22.89], [8.618, 1.782, 22.87], [9.911, 7.032, 23.237], [7.47, 0.035, 23.305], [9.867, 5.281, 21.283], [3.361, 5.277, 22.888], [4.613, 8.782, 21.306], [0.557, 7.088, 19.535], [1.686, 7.176, 17.296], [2.214, 7.026, 23.306], [8.543, 7.01, 19.223], [2.214, 3.527, 23.306], [4.657, 7.028, 23.263], [0.782, 0.027, 21.771], [9.568, 0.579, 14.042], [1.862, 3.443, 18.016], [0.782, 3.527, 21.768], [3.282, 0.027, 19.25], [2.213, 0.027, 23.311], [6.902, 3.52, 17.7], [8.618, 5.281, 22.87], [1.932, 0.061, 17.612], [7.75, 6.854, 16.055], [9.912, 3.529, 23.238], [8.556, -0.016, 19.472], [9.909, 0.032, 23.238], [4.657, 3.531, 23.264], [3.215, 6.856, 19.005], [4.614, 1.784, 21.307], [0.434, 9.098, 17.638], [3.111, 1.89, 17.42], [4.285, 8.668, 19.093], [0.108, 7.259, 16.08], [1.896, 1.776, 21.492], [7.116, 0.093, 17.999], [0.781, 7.028, 21.768], [8.618, 8.781, 22.87], [7.053, 7.212, 17.829], [7.141, 5.282, 21.491], [5.773, 5.461, 17.47], [5.807, 0.148, 19.664], [7.472, 7.032, 23.305], [6.026, 3.533, 21.789], [9.867, 8.782, 21.283], [8.321, 8.92, 17.606], [0.606, 0.023, 19.654], [0.606, 1.777, 17.731], [5.712, 6.977, 19.628], [1.431, 7.152, 13.079], [4.849, 0.822, 11.965], [0.178, 2.849, 12.707], [9.6, 9.273, 15.7], [1.037, 0.977, 13.996], [2.735, 6.436, 15.779], [4.963, 9.279, 13.54], [7.78, 1.641, 14.419], [4.383, 5.421, 15.714], [2.521, 8.565, 14.201], [7.488, 1.126, 12.225], [7.758, 0.413, 16.002], [4.728, 1.951, 15.653], [3.444, 4.605, 17.46], [4.008, 3.665, 14.959], [2.942, 8.774, 17.512], [5.759, 1.391, 14.064], [6.63, 3.113, 15.791], [9.36, 5.549, 15.844], [1.131, 2.73, 15.004], [5.642, 1.666, 17.585]]}, "notes_on_the_results": {"known_limit": "Where our DFT code holds a lanthanide's 4f shell in the core, it uses pslibrary's PAW files with an added f projector. That projector was set by agreement with VASP, so a repeat in VASP isn't wholly independent. "}, "run_times": ["melt and quench of 2 cells with the learned potential PET-MAD, 64 runs (166 atoms): 2,493 to 5,575 s each on 4 vCPUs (AMD EPYC, Intel Xeon).", "r²SCAN relaxation in our DFT code, 127 runs (166 atoms): 112 to 939 s each on 16 vCPUs (AMD EPYC, Intel Xeon).", "HSE06 single point in our DFT code, 4 runs (166 atoms): 434 to 899 s each on 16 vCPUs (AMD EPYC, Intel Xeon)."]}